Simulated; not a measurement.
{"formula": "Ag2GeO3", "space_group": "P2_12_12_1", "property": "point defect", "of": {"defect": "N on O's site", "site": ["O", "4a", 0.1945, 0.6436, 0.7107]}, "method": {"name": "HSE06 supercell at one k-point, with the atoms held where r²SCAN left them after a search in PBEsol, and corrected for its size", "program": "VASP 6.6.1, with our DFT code for the band gap and the permittivities, and pydefect 0.10.1 for the correction", "known_error": "Only two deep acceptors' levels were checked, which were 0.06 and 0.13 eV deeper than measured."}, "notes": ["Each charge's spin was chosen in PBEsol, at a k-point that splits degenerate levels, so a higher one may be the true one. Only the nearest neighbours are listed, so longer bonds may be left out.", "The remaining notes are on the crystal's structure and ground state.", "r²SCAN puts Cu's and Ag's filled d levels too high, so such a compound's gap is typically 0.8 to 1.5 eV too narrow, and can close."], "caution": "Some of these results are doubtful; see the notes after them.", "structure": {"cell": {"a": 4.655, "b": 6.985, "c": 10.569}, "sites": [["Ag", "4a", 0.0174, 0.1039, 0.2729], ["Ag", "4a", 0.0905, 0.1292, 0.6245], ["Ge", "4a", 0.019, 0.6319, 0.5646], ["O", "4a", 0.1516, 0.9154, 0.959], ["O", "4a", 0.1945, 0.6436, 0.7107], ["O", "4a", 0.2279, 0.3282, 0.9404]], "relaxed_in": "r²SCAN", "starting_structure": "a calculated one from the Materials Project"}, "values": {"host_band_gap_eV": 1.31, "stable_charges": null, "transition_levels": [{"charges": "+1/-1", "above_valence_band_eV": null, "below_conduction_band_eV": null}]}, "ground_state": {"method": "r²SCAN", "program": "our DFT code", "energy_above_hull_meV_per_atom": 15, "magnetic_order": "none"}, "notes_on_the_results": {"notes": ["Charges from +1 to −1 were calculated, in a supercell of 96 atoms whose images lie 11.6 Å apart. There, at one mean-value k-point, away from Γ, VASP relaxed nine defect structures with PBEsol, and then, with r²SCAN, the best at each charge that the defect held. A relaxation stops, often at its first step in the second functional, once it is predicted to gain under 4 meV more in the first or 8 meV in the second, and that gain is counted. One that runs out of steps may have up to 50 meV left. The size correction (after Kumagai and Oba) uses a static permittivity of 9.2 to 9.7 by axis, from our DFT code's perturbation theory with r²SCAN. That functional gives this crystal a direct gap of only 0.51 eV, so the permittivity is a rough one, from a coarse k-mesh that avoids the points of high symmetry. Of three sites it is on the one that is lowest at a charge of −1, by 0.24 and 0.44 eV in PBEsol. Its other charges were started only there, and on another site its levels may differ.", "VASP then ran HSE06 on two of the defect's structures and on the perfect cell, with the atoms held. Those are the states that were stable in r²SCAN or might become so, and the hybrid hasn't tested any other charge. The valence-band top is the perfect cell's highest level, moved by r²SCAN's step from its k-point to the true top, and the gap of 1.3 eV is HSE06's by our DFT code.", "As the Fermi level rises through the gap, the defect's charge seems to go from +1 to −1. (+1/−1) isn't settled: at a charge of 0, the search for a trapped hole found only one that has at most a quarter of its orbital on any one atom, and whose depth this method can't give. Such a carrier can still be a small polaron that one atom shares with its neighbours. By r²SCAN or r²SCAN+rVV10, with the self-interaction taken out, most that we examined had over two thirds of their orbital on seven atoms. Whatever that state's energy, the charges +1 and −1 cross 0.55 eV above the valence-band top and 0.76 eV below the conduction-band bottom, so the acceptor level is at least that deep. The charge of +1 may not be stable at all, since the state at a charge of 0 may lie lower.", "Counting from the valence-band top, the study from r²SCAN's energies, in the same gap, has (+1/−1) unsettled at 0.89 eV. Not all of that study's levels are settled.", "At a charge of −1, it has 1 Ge at 1.80 Å and 3 Ag at 2.11 to 2.14 Å, where O had 1 Ge at 1.75 Å and 3 Ag at 2.19 to 2.31 Å. At a charge of +1, with two unpaired electrons and 49% of the atoms' spin on one N and two Ag, it has 1 Ge at 1.84 Å and 3 Ag at 2.10 to 2.15 Å, where O had 1 Ge at 1.75 Å and 3 Ag at 2.19 to 2.31 Å.", "At a charge of +1, HSE06 leaves a force of 0.8 eV/Å, net of any in the perfect cell, on an atom, so that state might gain up to some tenths of an eV by relaxing."]}, "run_times": {"this_property": ["Our DFT code, r²SCAN single point (24 atoms, 36 k-points): 24 s on 4 vCPUs (AMD EPYC).", "Our DFT code, HSE06 single point with band energies (24 atoms, 64 k-points, bands at 1 k-point): 2.7 min on 32 vCPUs (AMD EPYC).", "Our DFT code, r²SCAN single point with band energies (24 atoms, 64 k-points, bands at 4 k-points): 1.7 min on 4 vCPUs (Intel Xeon).", "Our DFT code, r²SCAN DFPT permittivity and Born charges with their ground state (24 atoms, 30 k-points): 5.7 min on 16 vCPUs (AMD EPYC).", "Our DFT code, r²SCAN DFPT Γ-point phonons with their ground state (24 atoms, 30 k-points): 79 min on 16 vCPUs (AMD EPYC).", "pydefect, finite-size charge corrections, 19 runs: 1 to 3 s each on 4 vCPUs (AMD EPYC), summing to 39 s.", "Its runs, timed or not, include those on the perfect crystal, and the semilocal search for the defect's structures."]}}